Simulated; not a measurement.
{"step": "CH3CCH* → CH3CC* + H*", "face": "Co(0001)", "about": "Part of a network of reactions for the thermal atomic layer deposition of Co on itself. The slab was cut from the crystal at rev-vdW-DF2's lattice (a = 2.478, c = 4.003 Å), and is 6.0 Å thick, with its lowest 50% of atoms held. It's a magnet in rev-vdW-DF2, with up to 1.7 μB on an atom, and the learned potentials that proposed its structures take no spin. In rev-vdW-DF2's tests of this slab with Cl, CO and an adatom, a finer k-mesh than the energies' moved an energy of adsorption by up to 0.02 eV (1.2%), a wider cell (where the site was the same) by 0.01 eV (0.7%), and more held layers by 0.02 eV (0.9%), where the percentages are of those energies' mean size. r²SCAN+rVV10 makes the clean slab a stronger magnet than rev-vdW-DF2 does (1.80 μB an atom against 1.67), and can stand apart on it: counted from CH₄ and H₂, it puts a C atom 0.67 eV higher, against at most 0.13 on the pure metals without spin.", "method": "Plane-wave PAW DFT in our DFT code. rev-vdW-DF2 made the structures and vibrations, from starts that learned potentials proposed, and r²SCAN+rVV10, optB88-vdW and RPBE are single points on those structures. optB88-vdW is close kin to rev-vdW-DF2, so their agreement shows little, and RPBE has no dispersion, so it binds large fragments too weakly. A star marks what is adsorbed. Each fragment is alone in its cell on a clean face, where a film that grows is crowded and rough. Energies are electronic, with no zero-point energy unless they say so. The slab is Co64, with its lowest 32 atoms held, in a cell of 0.85 nm² by 22.5 Å, with a dipole correction. Its k-mesh is 2×2 shifted for structures and 3×3 shifted for energies, which are extrapolated from a Gaussian smearing of 0.2 eV. Each energy had a search for lower electronic states. rev-vdW-DF2's also tested for a magnet, and the other methods have spin only where it found one. Wavenumbers are with the slab held still, so by the reduced mass the stretch of a bond to one of its atoms is too low, by up to about half where that atom is much the lighter. Reactants and products are each at their lowest found, and apart, from runs that aren't among those timed here. Free molecules and solids were relaxed in rev-vdW-DF2 too, in cells and meshes of their own, and each method has one cutoff for them and the slab. Atoms count as bonded within 1.22 times the sum of their covalent radii plus 0.1 Å, and hollows of different stacking aren't told apart.", "search": "The learned potential PET-MAD began 18 scans and 40 guesses with the bonds half made, and refined the lowest, which it also tried at 24 other places. Another learned potential climbed from 32 copies of the lowest tops. DFT tried 2 of the lowest paths, and a lower one may exist. Moves between sites and conformers are taken to be faster than the step. One calculator jumped between all these structures, which is the likely cause of any warning on its trajectory's energy.", "known_errors": ["Against 15 barriers of small molecules on Ru, Rh, Ir and NiAl, derived from measurements (three are those of functionals that match molecular beams, one of them RPBE), the mean absolute error was 0.41 eV (46% of the mean size) in rev-vdW-DF2, 0.50 (55%) in r²SCAN+rVV10, 0.35 (39%) in optB88-vdW and 0.16 (18%) in RPBE. On average rev-vdW-DF2 put the 7 from the gas 0.56 eV (77%) too low, the 5 splittings on the surface 0.29 eV (31%) too low and the 3 recombinations 0.28 eV (22%) too high. In rev-vdW-DF2, 29 differences between them of over 0.2 eV (0.87 on average) were 58% off, and 86% had the right sign. So rev-vdW-DF2 missed our pass mark (0.2 eV and 25%, with differences under 50% off and 85% right in sign). RPBE met it. Trends between faces are barely tested. No measured case had a halogen, a precursor or a large ligand, or was on Mo or a silicide.", "A random 162 steps were searched again on PET-MAD alone, about three times as hard and from another seed. In rev-vdW-DF2 its top was over 0.1 eV lower (about 14% of a typical barrier) in 24, and that much higher in 11. Only 10 of the lower ones were converged saddles that lead to the products, and those were at most 0.5 eV lower.", "As a test of the program alone, VASP made r²SCAN+rVV10 single points on the same structures for 1099 steps of smaller fragments without spin. Its barriers differed from our DFT code's by a mean 0.004 eV (0.6% of their mean size), and by at most 0.03."], "outcome": "The top is a saddle that was converged on DFT's forces, with a negative curvature along its mode. DFT relaxations from its two sides gave the structures before and after it. Those could stop at 0.05 eV/Å, so either may be a shelf and no true minimum.", "top_above_the_reactants_eV": {"rev-vdW-DF2": 0.89, "r²SCAN+rVV10": 1.13, "optB88-vdW": 0.94, "RPBE": 0.99, "range": "0.24 eV, 24% of their mean size (0.24 eV without RPBE)"}, "top_above_the_free_molecule_eV": {"rev-vdW-DF2": -1.92, "r²SCAN+rVV10": -1.86, "optB88-vdW": -1.72, "RPBE": -0.76, "range": "1.16 eV, 74% of their mean size (0.20 eV without RPBE)", "signs": "agree"}, "reaction_energy_eV": {"rev-vdW-DF2": 0.22, "r²SCAN+rVV10": 0.29, "optB88-vdW": 0.24, "RPBE": 0.27, "range": "0.07 eV, 27% of their mean size (0.07 eV without RPBE)", "signs": "agree"}, "rates": {"about": "By transition-state theory, at kT/h over the highest in free energy of the top and the two sides, with no tunnelling, diffusion or count of equivalent paths. Where two fragments meet, a constant is per site, and is to be multiplied by both coverages. The adsorbate's atoms vibrate harmonically on a rigid slab, with imaginary modes and those under 50 cm⁻¹ raised to that, which understates the entropy of what is loosely bound.", "°C": [200, 300, 400], "forward": {"rev-vdW-DF2_zero_point_change_to_the_top_eV": -0.14, "rev-vdW-DF2_prefactor_over_the_top_at_300_°C_per_s": "2.1e+13", "log10_rate_constant_per_s": {"rev-vdW-DF2": [5.2, 6.7, 7.8], "r²SCAN+rVV10": [2.6, 4.6, 6.0], "optB88-vdW": [4.8, 6.3, 7.4], "RPBE": [4.2, 5.8, 7.0], "range": [2.6, 2.1, 1.8], "range_without_RPBE": [2.6, 2.1, 1.8]}}, "backward": {"rev-vdW-DF2_zero_point_change_to_the_top_eV": -0.04, "rev-vdW-DF2_prefactor_over_the_top_at_300_°C_per_s": "2.1e+13", "log10_rate_constant_per_s": {"rev-vdW-DF2": [6.5, 7.7, 8.6], "r²SCAN+rVV10": [4.7, 6.3, 7.4], "optB88-vdW": [6.3, 7.6, 8.5], "RPBE": [6.0, 7.4, 8.3], "range": [1.8, 1.4, 1.2], "range_without_RPBE": [1.8, 1.4, 1.2]}}, "from_the_gas": {"about": "Of an ideal gas that is trapped at every collision, and then either leaves or takes this step, on 15 sites a nm².", "collisions_per_site_and_s_at_10_Pa": [13000.0, 12000.0, 11000.0], "log10_chance_per_collision": {"rev-vdW-DF2": [0.0, 0.0, 0.0], "r²SCAN+rVV10": [0.0, 0.0, 0.0], "optB88-vdW": [0.0, 0.0, 0.0], "RPBE": [0.0, 0.0, 0.0], "range": [0.0, 0.0, 0.0], "range_without_RPBE": [0.0, 0.0, 0.0]}}}, "in_rev-vdW-DF2": {"apart": {"CH3CCH*": "C to 3 Co (×2)", "CH3CC*": "C to 3 Co (×2)", "H*": "H to 3 Co"}, "along_the_path": {"before": {"eV_against_the_top_on_the_structures_mesh": -0.85, "parting_C1–H2_Å": 1.1, "bonded": "C to 3 Co (×2)"}, "top": {"eV_against_the_top_on_the_structures_mesh": 0.0, "parting_C1–H2_Å": 1.68, "bonded": "C to 3 Co (×2); H to 1 Co"}, "after": {"eV_against_the_top_on_the_structures_mesh": -0.68, "parting_C1–H2_Å": 2.95, "bonded": "C to 3 Co (×2); H to 3 Co"}}, "at_the_top": {"bonds_to_the_slab_Å": {"C1–Co(s)": [1.78, 1.91, 1.91], "H2–Co(s)": [1.53], "C3–Co(s)": [2.11, 2.12, 2.12]}, "own_bonds_Å": {"C1–C3": 1.37, "C3–C4": 1.5, "C4–H5": 1.1, "C4–H6": 1.1, "C4–H7": 1.1}, "bader_charge_e": -0.73, "bader_charges_e": {"C1": -0.51, "H2": -0.04, "C3": -0.31, "C4": 0.05, "H5": 0.03, "H6": 0.02, "H7": 0.03}, "work_function_eV": {"clean": 5.21, "with_it": 4.59}, "d_band_centre_of_the_bonded_atoms_when_clean_eV": -1.39, "moment_of_the_cell_μB": {"clean": 106.89, "with_it": 104.49}, "largest_move_of_a_slab_atom_Å": 0.14, "wavenumbers_cm-1": "810i 101 121 148 210 312 320 333 419 613 926 965 1029 1338 1412 1426 1433 1795 2928 2990 3017", "structure_Å": "C1 0.00 0.00 1.13; H2 1.38 -0.80 1.64; C3 -1.12 0.65 1.56; C4 -1.64 0.95 2.94; H5 -0.89 1.53 3.50; H6 -2.58 1.52 2.92; H7 -1.83 0.00 3.48; Co(s) -1.34 -0.77 0.01; Co(s) 1.27 -0.73 0.12; Co(s) 0.00 1.55 0.01; Co(s) -2.45 1.42 0.10"}}, "notes": ["No barrier was sought between the gas and its adsorbed state."], "run_times": ["a search for a fragment's poses with the learned potential PET-MAD (71 atoms): 643 s on 16 vCPUs (Intel Xeon).", "a search for a step's saddles with the learned potential PET-MAD (71 atoms): 619 s on 16 vCPUs (AMD EPYC).", "rev-vdW-DF2 search for a saddle and its ends in our DFT code, with the learned potential PET-MAD choosing the steps (71 atoms): 806 s on 16 vCPUs (AMD EPYC).", "rev-vdW-DF2 relaxation of a slab in our DFT code (64 atoms): 82 s on 16 vCPUs (Intel Xeon).", "rev-vdW-DF2 single point on a slab in our DFT code, with a search for lower electronic states, 3 runs (64 to 71 atoms): 138 to 294 s each on 16 vCPUs (AMD EPYC, Intel Xeon).", "r²SCAN+rVV10 single point on a slab in our DFT code, with a search for lower electronic states, 2 runs (64 to 71 atoms): 241 to 418 s each on 16 vCPUs (AMD EPYC, Intel Xeon).", "optB88-vdW single point on a slab in our DFT code, with a search for lower electronic states, 2 runs (64 to 71 atoms): 183 to 277 s each on 16 vCPUs (AMD EPYC, Intel Xeon).", "RPBE single point on a slab in our DFT code, with a search for lower electronic states, 2 runs (64 to 71 atoms): 122 to 124 s each on 16 vCPUs (AMD EPYC).", "searches for saddles and their ends with a learned potential, and not DFT (71 atoms): 18 s on one shared H100.", "rev-vdW-DF2 force constants of an adsorbate by finite differences in our DFT code, 2 runs (71 atoms): 346 to 565 s each on 16 vCPUs (AMD EPYC)."]}